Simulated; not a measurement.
{"formula": "YCo4Zn", "space_group": "F-43m", "property": "plasma frequency and Fermi velocity", "method": {"name": "r²SCAN", "program": "The DFT code and BoltzTraP2 26.3.1", "known_error": "In our tests on 28 metals, its plasma frequencies missed the measured ones by 13% in the median and were mostly too high, most of all in the magnets Fe and FeSn, at 1.7 and 2.6 times the measured."}, "notes": ["BoltzTraP2 interpolated the bands from 220 irreducible k-points. The sums over the Fermi surface are at 300 K, without spin–orbit coupling. The plasma frequency is Drude's, unscreened. All electrons are taken to have one mean free path λ, which isn't calculated. Correlations that make electrons heavier are left out.", "These are the figures of the magnetic order that is given, and can change much with that order.", "The remaining notes are on the crystal's structure and ground state.", "r²SCAN puts the magnetic metals Cr, Fe and Co too low in energy beside many of their compounds, so one that has been made can seem unstable, most of all where that element is among its competing phases.", "r²SCAN can give a metal moments that are too large, or that the real one lacks, and can choose the wrong order."], "values": {"plasma_frequency_eV": 4.2, "rms_fermi_velocity_1e5_m_per_s": 3.0, "resistivity_times_mean_free_path_1e-16_ohm_m2": 9.9, "spin_polarisation_of_current_percent": 28}, "structure": {"cell": {"a": 6.925}, "sites": [["Y", "4a", 0, 0, 0], ["Co", "16e", 0.6249, 0.6249, 0.6249], ["Zn", "4c", 0.25, 0.25, 0.25]], "relaxed_in": "r²SCAN", "starting_structure": "a calculated one from the Alexandria database"}, "ground_state": {"method": "r²SCAN", "program": "dft", "energy_above_hull_meV_per_atom": 102, "magnetic_order": "ferromagnetic"}, "notes_on_the_results": {"notes": ["The mean plasma frequency is 3.36 eV for the majority spin and 2.52 eV for the minority spin, which add in squares. In these sums the two spins have 0.24 and 0.80 states per eV and atom, with root-mean-square velocities of 4.95 and 2.05 × 10⁵ m/s. With one relaxation time, the current's spin polarisation is 28%, in favour of the majority spin."]}, "run_times": {"this_property": ["r²SCAN single point with band energies, 2 runs (6 atoms, 10×10×10 k-mesh, spin-polarised): 18 s (bands at 45 k-points) and 25 s (bands at 104 k-points) on 4 vCPUs (AMD EPYC).", "r²SCAN single point with band energies, 3 runs (6 atoms, 10×10×10 k-mesh, spin-polarised): from 14 s (bands at 220 k-points) to 20 s (bands at 320 k-points) on 16 vCPUs (AMD EPYC), summing to 53 s.", "BoltzTraP2, band interpolation and Boltzmann transport, 3 runs (6 atoms, 13 bands): from 14 s (220 irreducible k-points) to 17 s (104 irreducible k-points) on 4 vCPUs (AMD EPYC), summing to 46 s.", "Together these used 20 vCPU-minutes."]}}